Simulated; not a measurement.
{"step": "cyclo[CH2CH2CH2CH2CHCH]* → cyclo[CH2CH2CH2CHCHCH]* + H*", "face": "C54-TiSi₂(111)", "about": "Part of a network of reactions for the thermal atomic layer deposition of TiSi2 on itself. The slab was cut from the crystal at rev-vdW-DF2's lattice (a = 4.805, b = 8.267, c = 8.541 Å), and is 6.9 Å thick, with its lowest 42% of atoms held and Si outermost. In rev-vdW-DF2 it had the lowest surface energy of 26 endings of 9 low-index faces that aren't polar, each in its smallest cell, at chemical potentials midway between those of the film's equilibria with its two neighbouring solids. In rev-vdW-DF2's tests of this slab with Cl, CO and an adatom, a finer k-mesh than the energies' moved an energy of adsorption by up to 0.01 eV (1.1%), a wider cell (where the site was the same) by 0.006 eV (0.5%), and more held layers by 0.04 eV (3.5%), where the percentages are of those energies' mean size. The film is taken to be this form of the crystal, though it may grow in another, or be amorphous.", "method": "Plane-wave PAW DFT in our DFT code. rev-vdW-DF2 made the structures and vibrations, from starts that learned potentials proposed, and r²SCAN+rVV10, optB88-vdW and RPBE are single points on those structures. optB88-vdW is close kin to rev-vdW-DF2, so their agreement shows little, and RPBE has no dispersion, so it binds large fragments too weakly. A star marks what is adsorbed. Each fragment is alone in its cell on a clean face, where a film that grows is crowded and rough. Energies are electronic, with no zero-point energy unless they say so. The slab is Ti24Si48, with its lowest 30 atoms held, in a cell of 1.36 nm² by 25 Å, with a dipole correction. Its k-mesh is 2×2 shifted for structures and 3×3 for energies, which are extrapolated from a Gaussian smearing of 0.2 eV. Each energy had a search for lower electronic states. rev-vdW-DF2's also tested for a magnet, and the other methods have spin only where it found one. Wavenumbers are with the slab held still, so by the reduced mass the stretch of a bond to one of its atoms is too low, by up to about half where that atom is much the lighter. Reactants and products are each at their lowest found, and apart, from runs that aren't among those timed here. Free molecules and solids were relaxed in rev-vdW-DF2 too, in cells and meshes of their own, and each method has one cutoff for them and the slab. Atoms count as bonded within 1.22 times the sum of their covalent radii plus 0.1 Å, and hollows of different stacking aren't told apart.", "search": "The learned potential PET-MAD began 18 scans and 40 guesses with the bonds half made, and refined the lowest, which it also tried at 24 other places. Another learned potential climbed from 32 copies of the lowest tops. DFT tried 4 of the lowest paths, and a lower one may exist. Moves between sites and conformers are taken to be faster than the step. One calculator jumped between all these structures, which is the likely cause of any warning on its trajectory's energy.", "known_errors": ["Against 15 barriers of small molecules on Ru, Rh, Ir and NiAl, derived from measurements (three are those of functionals that match molecular beams, one of them RPBE), the mean absolute error was 0.41 eV (46% of the mean size) in rev-vdW-DF2, 0.50 (55%) in r²SCAN+rVV10, 0.35 (39%) in optB88-vdW and 0.16 (18%) in RPBE. On average rev-vdW-DF2 put the 7 from the gas 0.56 eV (77%) too low, the 5 splittings on the surface 0.29 eV (31%) too low and the 3 recombinations 0.28 eV (22%) too high. In rev-vdW-DF2, 29 differences between them of over 0.2 eV (0.87 on average) were 58% off, and 86% had the right sign. So rev-vdW-DF2 missed our pass mark (0.2 eV and 25%, with differences under 50% off and 85% right in sign). RPBE met it. Trends between faces are barely tested. No measured case had a halogen, a precursor or a large ligand, or was on Mo or a silicide.", "A random 162 steps were searched again on PET-MAD alone, about three times as hard and from another seed. In rev-vdW-DF2 its top was over 0.1 eV lower (about 14% of a typical barrier) in 24, and that much higher in 11. Only 10 of the lower ones were converged saddles that lead to the products, and those were at most 0.5 eV lower.", "As a test of the program alone, VASP made r²SCAN+rVV10 single points on the same structures for 1099 steps of smaller fragments without spin. Its barriers differed from our DFT code's by a mean 0.004 eV (0.6% of their mean size), and by at most 0.03."], "outcome": "The top is a saddle that was converged on DFT's forces, with a negative curvature along its mode. DFT relaxations from its two sides gave the structures before and after it. Those could stop at 0.05 eV/Å, so either may be a shelf and no true minimum.", "top_above_the_reactants_eV": {"rev-vdW-DF2": 1.05, "r²SCAN+rVV10": 1.16, "optB88-vdW": 1.04, "RPBE": 1.02, "range": "0.14 eV, 13% of their mean size (0.12 eV without RPBE)"}, "top_above_the_free_molecule_eV": {"rev-vdW-DF2": 0.21, "r²SCAN+rVV10": 0.24, "optB88-vdW": 0.19, "RPBE": 1.25, "range": "1.06 eV, 224% of their mean size (0.05 eV without RPBE)", "signs": "agree"}, "reaction_energy_eV": {"rev-vdW-DF2": 0.41, "r²SCAN+rVV10": 0.45, "optB88-vdW": 0.4, "RPBE": 0.47, "range": "0.07 eV, 16% of their mean size (0.05 eV without RPBE)", "signs": "agree"}, "rates": {"about": "By transition-state theory, at kT/h over the highest in free energy of the top and the two sides, with no tunnelling, diffusion or count of equivalent paths. Where two fragments meet, a constant is per site, and is to be multiplied by both coverages. The adsorbate's atoms vibrate harmonically on a rigid slab, with imaginary modes and those under 50 cm⁻¹ raised to that, which understates the entropy of what is loosely bound.", "°C": [200, 300, 400], "forward": {"rev-vdW-DF2_zero_point_change_to_the_top_eV": -0.19, "rev-vdW-DF2_prefactor_over_the_top_at_300_°C_per_s": "2.9e+13", "log10_rate_constant_per_s": {"rev-vdW-DF2": [4.2, 5.9, 7.1], "r²SCAN+rVV10": [3.0, 5.0, 6.3], "optB88-vdW": [4.3, 6.0, 7.2], "RPBE": [4.5, 6.2, 7.3], "range": [1.5, 1.2, 1.0], "range_without_RPBE": [1.3, 1.0, 0.9]}}, "backward": {"rev-vdW-DF2_zero_point_change_to_the_top_eV": -0.06, "rev-vdW-DF2_prefactor_over_the_top_at_300_°C_per_s": "6.6e+12", "log10_rate_constant_per_s": {"rev-vdW-DF2": [6.6, 7.7, 8.5], "r²SCAN+rVV10": [5.8, 7.1, 8.0], "optB88-vdW": [6.5, 7.7, 8.5], "RPBE": [7.6, 8.5, 9.2], "range": [1.8, 1.4, 1.2], "range_without_RPBE": [0.8, 0.6, 0.5]}}, "from_the_gas": {"about": "Of an ideal gas that is trapped at every collision, and then either leaves or takes this step, on 15 sites a nm².", "collisions_per_site_and_s_at_10_Pa": [8900.0, 8100.0, 7500.0], "log10_chance_per_collision": {"rev-vdW-DF2": [-5.3, -5.1, -4.8], "r²SCAN+rVV10": [-5.7, -5.4, -5.1], "optB88-vdW": [-5.1, -4.9, -4.7], "RPBE": [-16.4, -14.2, -12.6], "range": [11.3, 9.3, 7.9], "range_without_RPBE": [0.6, 0.5, 0.4]}}}, "in_rev-vdW-DF2": {"apart": {"cyclo[CH2CH2CH2CH2CHCH]*": "C to 1 Si; C to 1 Si and 1 Ti; H to 1 Ti", "cyclo[CH2CH2CH2CHCHCH]*": "C to 1 Si", "H*": "H to 1 Si and 1 Ti"}, "along_the_path": {"before": {"eV_against_the_top_on_the_structures_mesh": -0.75, "parting_C14–H16_Å": 1.11, "bonded": "no bond to the slab"}, "top": {"eV_against_the_top_on_the_structures_mesh": 0.0, "parting_C14–H16_Å": 1.54, "bonded": "C to 1 Si; H to 1 Si"}, "after": {"eV_against_the_top_on_the_structures_mesh": -0.54, "parting_C14–H16_Å": 2.82, "bonded": "C to 1 Si; H to 1 Si and 1 Ti"}}, "at_the_top": {"bonds_to_the_slab_Å": {"C3–Si(s)": [2.06], "H16–Si(s)": [1.81]}, "own_bonds_Å": {"C1–C3": 1.44, "C3–C5": 1.53, "C5–C8": 1.53, "C8–C11": 1.53, "C1–C14": 1.39, "C11–C14": 1.52}, "bader_charge_e": -0.57, "bader_charges_e": {"C1": -0.04, "C3": -0.43, "C5": 0.05, "C8": 0.04, "C11": 0.05, "C14": -0.07}, "work_function_eV": {"clean": 4.68, "with_it": 4.25}, "largest_move_of_a_slab_atom_Å": 0.28, "wavenumbers_cm-1": "1036i 47 71 95 141 177 217 280 349 441 483 507 644 733 805 819 857 861 909 916 976 998 1028 1041 1060 1089 1114 1142 1207 1236 1294 1305 1318 1340 1385 1413 1422 1434 1496 2888 2905 2908 2931 2947 2968 2978 3027 3051", "structure_Å": "C1 0.00 0.00 2.36; H2 0.34 -1.02 2.15; C3 -1.40 0.31 2.22; H4 -2.06 -0.56 2.36; C5 -1.88 1.56 2.96; H6 -1.96 1.30 4.04; H7 -2.89 1.85 2.63; C8 -0.91 2.73 2.78; H9 -1.21 3.58 3.41; H10 -1.01 3.08 1.73; C11 0.55 2.36 3.04; H12 0.74 2.32 4.13; H13 1.21 3.16 2.65; C14 0.94 1.02 2.45; H15 1.99 0.73 2.58; H16 1.03 1.40 0.96; Si(s) -1.60 0.63 0.19; Si(s) 1.88 0.95 -0.57"}}, "notes": ["In RPBE the reactant lies above the free molecule at this structure, so that method's rates here mean little.", "No barrier was sought between the gas and its adsorbed state."], "run_times": ["a search for a fragment's poses with the learned potential PET-MAD (88 atoms): 461 s on 16 vCPUs (AMD EPYC).", "a search for a step's saddles with the learned potential PET-MAD (88 atoms): 2,143 s on 16 vCPUs (AMD EPYC).", "rev-vdW-DF2 search for a saddle and its ends in our DFT code, with the learned potential PET-MAD choosing the steps, 2 runs (88 atoms): 625 to 1,050 s each on 16 vCPUs (AMD EPYC).", "rev-vdW-DF2 relaxation of a slab in our DFT code (72 atoms): 25 s on 16 vCPUs (AMD EPYC).", "rev-vdW-DF2 single point on a slab in our DFT code, with a search for lower electronic states, 3 runs (72 to 88 atoms): 14 to 333 s each on 16 vCPUs (AMD EPYC, Intel Xeon).", "r²SCAN+rVV10 single point on a slab in our DFT code, with a search for lower electronic states, 2 runs (72 to 88 atoms): 85 to 155 s each on 16 vCPUs (AMD EPYC).", "optB88-vdW single point on a slab in our DFT code, with a search for lower electronic states, 2 runs (72 to 88 atoms): 27 to 103 s each on 16 vCPUs (AMD EPYC, Intel Xeon).", "RPBE single point on a slab in our DFT code, with a search for lower electronic states, 2 runs (72 to 88 atoms): 19 to 39 s each on 16 vCPUs (AMD EPYC).", "searches for saddles and their ends with a learned potential, and not DFT (88 atoms): 21 s on one shared H100.", "rev-vdW-DF2 force constants of an adsorbate by finite differences in our DFT code, 3 runs (88 atoms): 362 to 454 s each on 16 vCPUs (AMD EPYC)."]}